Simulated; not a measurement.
{"formula": "LiBe2AsH2", "space_group": "P2_1/m", "property": "Bader charges", "method": {"name": "r²SCAN, with Bader's analysis of the density", "program": "our DFT code", "known_error": "In our tests on over 100 crystals, our DFT code's and VASP's mean charges of an element differed by 0.01 e in the median, and by about 0.3 e at most, in perchlorates, where our DFT code's match a calculation with all the electrons."}, "notes": ["A Bader charge is not an oxidation state: in a salt it's usually smaller, and in an alloy it also counts how the atoms share the space.", "Our own script averages the atoms' charges, and gives any maximum of the density on a bond between two like atoms of a non-metal or metalloid to those atoms.", "The remaining notes are on the crystal's structure and ground state.", "The gap in r²SCAN is typically 20 to 30% too narrow, by our tests."], "structure": {"cell": {"a": 5.961, "b": 4.32, "c": 6.445, "beta": 115.27}, "sites": [["Li", "2e", 0.0067, 0.25, 0.314], ["Be", "4f", 0.353, 0.0003, 0.0912], ["As", "2e", 0.2792, 0.25, 0.7583], ["H", "2e", 0.3241, 0.25, 0.2378], ["H", "2e", 0.8303, 0.25, 0.9452]], "relaxed_in": "r²SCAN", "starting_structure": "a calculated one from the Alexandria database"}, "values": {"mean_charges_e": {"Li": 0.89, "Be": 1.62, "As": -2.31, "H": -0.91}, "mean_basin_volumes_Å3": {"Li": 4.0, "Be": 2.2, "As": 41.3, "H": 12.6}}, "ground_state": {"method": "r²SCAN", "program": "our DFT code", "energy_above_hull_meV_per_atom": 2, "magnetic_order": "none"}, "run_times": {"this_property": ["Our DFT code, r²SCAN single point with Bader charges (12 atoms, 294 k-points): 24 s on 4 vCPUs (Intel Xeon)."]}}